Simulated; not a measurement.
{"formula": "BaCaCu10", "space_group": "Pmmm", "property": "Bader charges", "method": {"name": "r²SCAN, with Bader's analysis of the density", "program": "our DFT code", "known_error": "In our tests on over 100 crystals, our DFT code's and VASP's mean charges of an element differed by 0.01 e in the median, and by about 0.3 e at most, in perchlorates, where our DFT code's match a calculation with all the electrons."}, "notes": ["A Bader charge is not an oxidation state: in a salt it's usually smaller, and in an alloy it also counts how the atoms share the space.", "Our own script averages the atoms' charges, and gives any maximum of the density on a bond between two like atoms of a non-metal or metalloid to those atoms.", "Electrons between the atoms, as in an electride, count as an atom's unless the density has a maximum there."], "structure": {"cell": {"a": 3.992, "b": 5.211, "c": 9.032}, "sites": [["Ba", "1a", 0, 0, 0], ["Ca", "1g", 0, 0.5, 0.5], ["Cu", "1d", 0.5, 0, 0.5], ["Cu", "1f", 0.5, 0.5, 0], ["Cu", "2q", 0, 0, 0.3428], ["Cu", "2r", 0, 0.5, 0.1792], ["Cu", "4v", 0.5, 0.257, 0.2629]], "relaxed_in": "r²SCAN", "starting_structure": "a calculated one from the Alexandria database"}, "values": {"mean_charges_e": {"Ba": 1.15, "Ca": 1.4, "Cu": -0.26}, "mean_basin_volumes_Å3": {"Ba": 23.3, "Ca": 13.2, "Cu": 15.1}}, "ground_state": {"method": "r²SCAN", "program": "our DFT code", "energy_above_hull_meV_per_atom": 34, "magnetic_order": "none"}, "run_times": {"this_property": ["Our DFT code, r²SCAN single point with Bader charges (12 atoms, 448 k-points): 69 s on 4 vCPUs (AMD EPYC)."]}}